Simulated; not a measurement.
{"formula": "Y1.5Sc4.5WO12", "space_group": "R-3", "property": "random alloy", "of": {"alloy": "(Y1-xScx)6WO12", "x": 0.75}, "method": {"name": "r²SCAN on a special quasirandom cell of 114 atoms, at 0 K and without the entropy of mixing; the gap is HSE06's without spin–orbit coupling, self-consistent on one k-point, plus what a dense mesh adds in the end members, and with degenerate band edges averaged", "program": "The DFT code, and icet 4.0 for the arrangement", "known_error": "In our tests on 35 oxides of early transition metals to which it gave over 4 eV, HSE06's gap was always wider than the measured one, mostly an edge of absorption, by 1.0 eV on average; in 15 alloys, mostly of tetrahedral semiconductors, its bowing was 0.2 eV off on average."}, "notes": ["A point with no name holds a band edge of an end member, and in the alloy may lie on a valley's slope.", "The distances are means over each shared site's 6 nearest atoms.", "The formation energy is relative to hcp Y (ferromagnetic in r²SCAN, unlike the real metal; the moments lower that metal by about 40 meV per Y atom), hcp Sc (ferromagnetic in r²SCAN, unlike the real metal; the moments lower that metal by about 40 meV per Sc atom), bcc W and O₂ molecules.", "Coordinates of k are in the reciprocal axes of the conventional cell."], "values": {"band_gap_eV": 4.71, "band_gap_with_spin_orbit_eV": 4.62, "gap_type": "indirect", "valence_top_at": "Γ", "conduction_bottom_at": "near k = (0.02, 0.92, 0.04)", "least_direct_gap_eV": 4.85, "gaps_to_the_conduction_edge_at_other_points_eV": {"near k = (0.33, 0.5, 0.05)": 4.72, "near k = (0.53, 0.27, 0.07)": 4.77, "zone-boundary point k = (0, 1, 0.5)": 4.81, "near k = (0.47, −0.4, 0.17)": 4.89}, "bowing_at_this_x_eV": -0.15, "end_members_gaps_in_this_structure_eV": {"Y6WO12": 4.56, "Sc6WO12": 4.68}, "mixing_energy_meV_per_atom": 11.2, "interaction_parameter_eV_per_shared_site": 0.19, "formation_energy_eV_per_atom": -3.565, "density_g_per_cm3": 5.23, "volume_Å3_per_atom": 11.89, "volume_above_vegards_law_percent": 0.4, "mean_nearest_neighbour_distances_Å": {"Y–O": 2.26, "Sc–O": 2.14}}, "structure": {"cell": {"a": 9.386, "c": 8.883}, "sites": [[{"Y": 0.25, "Sc": 0.75}, "18f", 0.0346, 0.2501, 0.6402], ["W", "3a", 0, 0, 0], ["O", "18f", 0.0256, 0.2184, 0.3961], ["O", "18f", 0.0257, 0.1829, 0.8818]], "relaxed_in": "r²SCAN", "starting_structure": "one between the relaxed Y6WO12 and Sc6WO12, both begun in the structure of Y6WO12, which is a measured one from the Crystallography Open Database"}, "ground_state": {"method": "r²SCAN", "program": "dft", "energy_above_hull_meV_per_atom": 27}, "notes_on_the_results": {"notes": ["The gap with spin–orbit coupling is HSE06's, less the 0.09 eV that the coupling takes from r²SCAN's gap in this cell.", "The bowing is of the gap from Γ to near k = (0.02, 0.92, 0.04), which is 4.68 eV in Y6WO12 and 4.68 in Sc6WO12.", "Among measured and predicted phases the hull is of Sc2O3 (Ia-3), Y2WO6 (P2/c) and Sc6WO12 (R-3), and lies 16 meV per atom below the end members in this structure, from which the mixing energy is taken.", "The structure is the supercell's average, in Y6WO12's symmetry, and the atoms lie up to 0.25 Å from its sites. A learned potential took the relaxation's first steps, and DFT finished it."]}, "run_times": {"this_property": ["r²SCAN single point (19 atoms, 54 k-points, spin-polarised): 3 s on one H100 GPU.", "r²SCAN single point, 2 runs (19 atoms): 7 s (3×3×3 k-mesh) and 14 s (160 k-points) on 4 vCPUs.", "r²SCAN relaxation (19 atoms, 54 k-points, 5 steps): 10 s on 16 vCPUs (AMD EPYC).", "r²SCAN single point with band energies, 2 runs (19 atoms, 54 k-points): 7 s (bands at 63 k-points) and 8 s (bands at 53 k-points) on 16 vCPUs (AMD EPYC).", "r²SCAN single point with band energies (19 atoms, 54 k-points, bands at 15 k-points): 10 s on 4 vCPUs (AMD EPYC).", "r²SCAN+SOC single point with band energies (19 atoms, 3×3×3 k-mesh, bands at 12 k-points): 10 s on 16 vCPUs (AMD EPYC).", "The learned potential PET-MAD, first guess at the structure, which DFT may not use (19 atoms): 11 s on 4 vCPUs (Intel Xeon).", "r²SCAN single point, 4 runs (19 atoms): from 11 s (48 k-points) to 16 s (54 k-points, spin-polarised) on 4 vCPUs (AMD EPYC), summing to 55 s.", "r²SCAN relaxation, 2 runs: 8 s (19 atoms, 54 k-points, 5 steps) and 70 s (114 atoms, 2×2×2 k-mesh, 6 steps) on 16 vCPUs (AMD EPYC).", "r²SCAN single point with band energies, 3 runs: from 8 s (19 atoms, 54 k-points, bands at 49 k-points) to 58 s (114 atoms, 1 k-point, bands at 14 k-points) on 16 vCPUs (AMD EPYC), summing to 76 s.", "r²SCAN single point with band energies, 4 runs (19 atoms): from 6 s (6 k-points, bands at 6 k-points) to 9 s (54 k-points, bands at 15 k-points) on 4 vCPUs (AMD EPYC), summing to 31 s.", "The learned potential PET-MAD, relaxations of the shaken end members, with the choice of their supercell (114 atoms): 44 s on 4 vCPUs (Intel Xeon).", "HSE06 single point with band energies, 4 runs (19 atoms, bands at 6 k-points): from 20 s to 34 s (both of those: 6 k-points) on 16 vCPUs (AMD EPYC), summing to 1.7 min.", "icet and the learned potential PET-MAD, search for a special quasirandom structure, and its relaxation to start DFT from (114 atoms): 1.9 min on 4 vCPUs (AMD EPYC).", "r²SCAN+SOC single point with band energies, 2 runs: 8 s (19 atoms, 6 k-points, bands at 6 k-points) and 81 s (114 atoms, 1 k-point, bands at 2 k-points) on 16 vCPUs (AMD EPYC).", "r²SCAN+SOC single point with band energies (19 atoms, 6 k-points, bands at 6 k-points): 17 s on 4 vCPUs (AMD EPYC).", "HSE06 single point with unfolded bands (114 atoms, 1 k-point, bands at 6 k-points): 34 min on 16 vCPUs (AMD EPYC).", "Together these used 11 vCPU-hours and 3 s of an H100.", "Of these, the runs added for a random alloy's supercell (methods run: r²SCAN, a learned potential, HSE06, r²SCAN+SOC) used 11 vCPU-hours and 3 s of an H100.", "A calculation may also rest on runs that weren't added for it.", "Its runs, timed or not, include those on its pure end members."]}}